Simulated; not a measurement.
{"formula": "Rb3U3GeSe8", "space_group": "R-3m", "property": "orbital make-up of the electronic states", "method": {"name": "r²SCAN+rVV10, with Löwdin's projections of the states", "program": "our DFT code", "known_error": "In our tests on 61 crystals, our DFT code and VASP agreed within 0.05 eV on a centre and 1 point on a share nine times in ten, but another choice of orbitals often changes a share by 10 to 60% of itself, and typically moves a centre by 0.1 eV, or by 0.3 for an early metal's d and 0.7 for a metal's p."}, "notes": ["Our DFT code projects the states on free atoms' orbitals, made orthogonal by Löwdin's method, and our own script averages over energy, so counts and shares are approximate.", "A shell's centre is the mean energy of the middle 80% of its filled states, over all its element's atoms, and its marks are the means around their 10% and 90% points. Its count includes its share of the bonds, so a formally empty shell has one too.", "In reality the 5f states of U are much changed by spin–orbit coupling and by correlation, which are left out, so their figures are only a rough guide.", "Densities of states are of both spins, and are converged to about 5%, except beside narrow peaks and in dips. Those at the Fermi level are averaged over about 0.1 eV, so beside a steep edge they take in its tail.", "The empty d shell of Rb isn't projected on, though those of Ca, Sr and Ba are. So the other atoms' figures take in part of that weight, and can read up to about a fifth higher than they would beside one of those three.", "The rest of the states lies in shells that aren't named, such as most elements' outer s, or in no orbital, as between the atoms. Most metals' empty p shells aren't projected on, so their neighbours' counts and shares take in part of that weight.", "The d shell of U is wide enough to take in part of the neighbours' states, so its weight in the filled states and at the Fermi level can be too high.", "These states are calculated without spin–orbit coupling, which would split Rb 4p and Se 4p.", "The remaining notes are on the crystal's structure and ground state.", "A partly filled 5f shell has several states in r²SCAN, and a calculation can end in one that is up to 0.1 eV per atom above the lowest, with another gap and another ranking of the magnetic orders.", "The ground state's moments on uranium are the spins alone, without the orbital moments that spin–orbit coupling brings. The real moments on uranium, and their order, may be quite different, or they may vanish.", "r²SCAN puts the filled 5f levels of uranium too high and the empty ones too low, which can close a gap, and then makes its magnetic order unreliable.", "r²SCAN+rVV10 can give a metal moments that are too large, or that the real one lacks, and can choose the wrong order."], "caution": "The crystal's structure or ground state is in some doubt; see the notes after the results.", "structure": {"cell": {"a": 8.412, "c": 23.779}, "sites": [["Rb", "9d", 0.5, 0, 0.5], ["U", "9e", 0.5, 0, 0], ["Ge", "3a", 0, 0, 0], ["Se", "6c", 0, 0, 0.2668], ["Se", "18h", 0.1658, 0.8342, 0.603]], "relaxed_in": "r²SCAN+rVV10", "starting_structure": "a calculated one from the Alexandria database"}, "values": {"filled_shells": {"Rb 4p": {"electrons_per_atom": 6.0, "centre_eV": -11.91, "lower_mark_eV": -12.3, "upper_mark_eV": -11.7}, "U 6d": {"electrons_per_atom": 2.2, "centre_eV": null, "lower_mark_eV": null, "upper_mark_eV": -1.9}, "U 5f": {"electrons_per_atom": 3.0, "centre_eV": -0.81, "lower_mark_eV": -2.5, "upper_mark_eV": -0.2}, "Ge 4s": {"electrons_per_atom": 1.9, "centre_eV": -6.92, "lower_mark_eV": -9.9, "upper_mark_eV": -1.2}, "Ge 4p": {"electrons_per_atom": 1.8, "centre_eV": null, "lower_mark_eV": null, "upper_mark_eV": -2.5}, "Se 4p": {"electrons_per_atom": 4.6, "centre_eV": -2.92, "lower_mark_eV": -4.2, "upper_mark_eV": -1.9}}, "states_at_the_fermi_level_per_eV_per_atom": 0.27, "mean_states_per_eV_per_atom_in_ranges_from_the_fermi_level": {"−1.5 to 0 eV": 0.38, "−0.3 to 0 eV": 0.31, "0 to 0.3 eV": 0.23, "0 to 1.5 eV": 0.53}, "shares_at_the_fermi_level_percent": {"U 5f": 76, "U 6d": 11, "Se 4p": 10, "the rest": 3}, "states_at_the_fermi_level_per_eV_per_atom_of_its_element": {"U 6d": 0.15, "U 5f": 1.0, "Ge 4s": 0.002, "Ge 4p": 0.005, "Se 4p": 0.049}}, "ground_state": {"method": "r²SCAN+rVV10", "program": "our DFT code", "energy_above_hull_meV_per_atom": 33, "magnetic_order": "ferromagnetic", "kind_of_order_is_decided_in_this_method": false}, "notes_on_the_results": {"notes": ["Part of U 6d lies far down, among the s bands, which pull its lower mark down to −13.1 eV, and can pull its centre too, which comes out at −4.52 eV, so neither is given as a value.", "Part of Ge 4p lies far down, among the s bands, which pull its lower mark down to −11.1 eV, and can pull its centre too, which comes out at −4.28 eV, so neither is given as a value.", "Energies are from the Fermi level, and states are counted down to −12 eV, or −17 for Rb 4p, U 6d, Ge 4s, Ge 4p and Se 4p. A shell may have gaps between its marks, so its centre is a mean and needn't be a level. Weight in a distant band can pull a mark far out, and the centre too.", "Within 1.5 eV of the Fermi level the density of states, per eV and atom and averaged over about 0.1 eV, is highest (1.46) at the upper end of that range. Within 1.5 eV of the Fermi level it is lowest (0.041) at −0.85 eV.", "The remaining notes are on the crystal's structure and ground state.", "The magnetic order is undecided, since the lowest states are too close to rank with confidence."]}, "run_times": {"this_property": ["Our DFT code, r²SCAN+rVV10 single point with density of states (15 atoms, 5×5×5 k-mesh, 10×10×10 k-mesh for the density of states, spin-polarised): 3.5 min on 16 vCPUs (Intel Xeon)."]}}